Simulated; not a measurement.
{"step": "cyclo[CH(SiCl)CHCHCHCH]* → cyclo[CH(Si)CHCHCHCH]* + Cl*", "face": "δ-Ni₂Si(100)", "about": "Part of a network of reactions for the thermal atomic layer deposition of Ni2Si on itself. The slab was cut from the crystal at rev-vdW-DF2's lattice (a = 5.016, b = 3.715, c = 7.040 Å), and is 6.9 Å thick, with its lowest 44% of atoms held and Ni outermost. In rev-vdW-DF2 it had the lowest surface energy, by only 1 to 3%, of 57 endings of 9 low-index faces that aren't polar, each in its smallest cell, at chemical potentials midway between those of the film's equilibria with its two neighbouring solids. In rev-vdW-DF2's tests of this slab with Cl, CO and an adatom, a finer k-mesh than the energies' moved an energy of adsorption by up to 0.007 eV (0.5%), a wider cell (where the site was the same) by 0.009 eV (0.7%), and more held layers by 0.07 eV (5.0%), where the percentages are of those energies' mean size. The film is taken to be this form of the crystal, though it may grow in another, or be amorphous.", "method": "Plane-wave PAW DFT in our DFT code. rev-vdW-DF2 made the structures and vibrations, from starts that learned potentials proposed, and r²SCAN+rVV10, optB88-vdW and RPBE are single points on those structures. optB88-vdW is close kin to rev-vdW-DF2, so their agreement shows little, and RPBE has no dispersion, so it binds large fragments too weakly. A star marks what is adsorbed. Each fragment is alone in its cell on a clean face, where a film that grows is crowded and rough. Energies are electronic, with no zero-point energy unless they say so. The slab is Ni48Si24, with its lowest 32 atoms held, in a cell of 1.05 nm² by 22.5 Å, with a dipole correction. Its k-mesh is 2×2 shifted for structures and 3×3 for energies, which are extrapolated from a Gaussian smearing of 0.2 eV. Each energy had a search for lower electronic states. rev-vdW-DF2's also tested for a magnet, and the other methods have spin only where it found one. Wavenumbers are with the slab held still, so by the reduced mass the stretch of a bond to one of its atoms is too low, by up to about half where that atom is much the lighter. Reactants and products are each at their lowest found, and apart, from runs that aren't among those timed here. Atoms count as bonded within 1.22 times the sum of their covalent radii plus 0.1 Å, and hollows of different stacking aren't told apart.", "search": "The learned potential PET-MAD began 18 scans and 40 guesses with the bonds half made, and refined the lowest, which it also tried at 24 other places. Another learned potential climbed from 32 copies of the lowest tops. DFT tried 3 of the lowest paths, and a lower one may exist. Moves between sites and conformers are taken to be faster than the step. One calculator jumped between all these structures, which is the likely cause of any warning on its trajectory's energy.", "known_errors": ["Against 15 barriers of small molecules on Ru, Rh, Ir and NiAl, derived from measurements (three are those of functionals that match molecular beams, one of them RPBE), the mean absolute error was 0.41 eV (46% of the mean size) in rev-vdW-DF2, 0.50 (55%) in r²SCAN+rVV10, 0.35 (39%) in optB88-vdW and 0.16 (18%) in RPBE. On average rev-vdW-DF2 put the 7 from the gas 0.56 eV (77%) too low, the 5 splittings on the surface 0.29 eV (31%) too low and the 3 recombinations 0.28 eV (22%) too high. In rev-vdW-DF2, 29 differences between them of over 0.2 eV (0.87 on average) were 58% off, and 86% had the right sign. So rev-vdW-DF2 missed our pass mark (0.2 eV and 25%, with differences under 50% off and 85% right in sign). RPBE met it. Trends between faces are barely tested. No measured case had a halogen, a precursor or a large ligand, or was on Mo or a silicide.", "A random 162 steps were searched again on PET-MAD alone, about three times as hard and from another seed. In rev-vdW-DF2 its top was over 0.1 eV lower (about 14% of a typical barrier) in 24, and that much higher in 11. Only 10 of the lower ones were converged saddles that lead to the products, and those were at most 0.5 eV lower.", "As a test of the program alone, VASP made r²SCAN+rVV10 single points on the same structures for 1099 steps of smaller fragments without spin. Its barriers differed from our DFT code's by a mean 0.004 eV (0.6% of their mean size), and by at most 0.03."], "outcome": "On the lowest proposed path DFT found no saddle, and its start relaxed straight to the products. The top is no stationary point: DFT relaxed it with its reacting coordinates held where PET-MAD's path was highest, and with springs on any other bond within the adsorbate that was about to part.", "top_above_the_reactants_eV": {"rev-vdW-DF2": 0.0, "r²SCAN+rVV10": 0.0, "optB88-vdW": 0.0, "RPBE": 0.0, "range": "0.00 eV, of values near zero (0.00 eV without RPBE)"}, "reaction_energy_eV": {"rev-vdW-DF2": -0.34, "r²SCAN+rVV10": -0.45, "optB88-vdW": -0.29, "RPBE": -0.27, "range": "0.18 eV, 53% of their mean size (0.16 eV without RPBE)", "signs": "agree"}, "rates": {"about": "By transition-state theory, at kT/h over the highest in free energy of the top and the two sides, with no tunnelling, diffusion or count of equivalent paths. Where two fragments meet, a constant is per site, and is to be multiplied by both coverages. The adsorbate's atoms vibrate harmonically on a rigid slab, with imaginary modes and those under 50 cm⁻¹ raised to that, which understates the entropy of what is loosely bound.", "°C": [200, 300, 400], "forward": {"rev-vdW-DF2_zero_point_change_to_the_top_eV": 0.0, "rev-vdW-DF2_prefactor_over_the_top_at_300_°C_per_s": "1.4e+12", "log10_rate_constant_per_s": {"rev-vdW-DF2": [12.2, 12.2, 12.2], "r²SCAN+rVV10": [12.2, 12.2, 12.2], "optB88-vdW": [12.1, 12.2, 12.2], "RPBE": [12.1, 12.1, 12.1], "range": [0.1, 0.1, 0.1], "range_without_RPBE": [0.1, 0.0, 0.0]}}, "backward": {"rev-vdW-DF2_zero_point_change_to_the_top_eV": 0.0, "rev-vdW-DF2_prefactor_over_the_top_at_300_°C_per_s": "3.0e+12", "log10_rate_constant_per_s": {"rev-vdW-DF2": [8.8, 9.5, 9.9], "r²SCAN+rVV10": [7.6, 8.5, 9.1], "optB88-vdW": [9.4, 9.9, 10.3], "RPBE": [9.6, 10.1, 10.5], "range": [2.0, 1.6, 1.4], "range_without_RPBE": [1.8, 1.4, 1.2]}}}, "in_rev-vdW-DF2": {"apart": {"cyclo[CH(SiCl)CHCHCHCH]*": "Si to 3 Ni and 3 Si; C to 1 Ni (×4)", "Cl*": "Cl to 2 Ni", "cyclo[CH(Si)CHCHCHCH]*": "Si to 3 Ni and 3 Si; C to 1 Ni (×4)"}, "along_the_path": {"top": {"eV_against_the_top_on_the_structures_mesh": 0.0, "parting_Cl1–Si2_Å": 2.16, "bonded": "Si to 3 Ni and 3 Si; C to 1 Ni (×4)"}, "after": {"eV_against_the_top_on_the_structures_mesh": -0.19, "parting_Cl1–Si2_Å": 3.51, "bonded": "Cl to 2 Ni; Si to 4 Ni and 2 Si; C to 1 Ni (×4)"}}, "at_the_top": {"bonds_to_the_slab_Å": {"Si2–Ni(s)": [2.34, 2.34, 2.81], "Si2–Si(s)": [2.66, 2.92, 2.93], "C5–Ni(s)": [2.1], "C7–Ni(s)": [2.09], "C9–Ni(s)": [2.09], "C11–Ni(s)": [2.1]}, "own_bonds_Å": {"Cl1–Si2": 2.16, "Si2–C3": 1.99, "C3–C5": 1.52, "C5–C7": 1.42, "C7–C9": 1.48, "C3–C11": 1.52, "C9–C11": 1.42}, "bader_charge_e": -0.1, "bader_charges_e": {"Cl1": -0.74, "Si2": 1.38, "C3": -0.54, "C5": -0.13, "C7": -0.11, "C9": -0.11, "C11": -0.13}, "work_function_eV": {"clean": 4.95, "with_it": 4.64}, "d_band_centre_of_the_bonded_atoms_when_clean_eV": -1.52, "largest_move_of_a_slab_atom_Å": 0.23, "wavenumbers_cm-1": "44 95 117 148 186 197 253 272 349 352 381 412 559 641 737 744 758 764 861 889 912 960 964 1045 1045 1052 1164 1229 1296 1319 1372 2889 3065 3068 3082 3092", "structure_Å": "Cl1 0.00 0.00 2.59; Si2 0.91 0.93 0.86; C3 2.10 2.19 1.85; H4 1.81 1.89 2.87; C5 3.61 2.05 1.79; H6 4.08 1.15 2.19; C7 4.20 3.34 1.89; H8 5.17 3.54 2.35; C9 3.13 4.36 1.89; H10 3.28 5.34 2.35; C11 1.87 3.70 1.79; H12 0.95 4.11 2.19; Ni(s) 1.17 1.21 -1.92; Si(s) -0.53 -0.58 -0.79; Si(s) 0.65 3.38 -0.71; Si(s) 3.37 0.81 -0.71; Ni(s) -0.84 1.67 -0.51; Ni(s) 1.74 -0.77 -0.50; Ni(s) 4.75 2.47 0.07; Ni(s) 2.23 4.85 0.07"}}, "notes": ["Another path has a saddle in rev-vdW-DF2, at +0.61 eV from this top."], "run_times": ["a search for a fragment's poses with the learned potential PET-MAD (84 atoms): 729 s on 16 vCPUs (AMD EPYC).", "a search for a step's saddles with the learned potential PET-MAD (84 atoms): 594 s on 16 vCPUs (AMD EPYC).", "rev-vdW-DF2 search for a saddle and its ends in our DFT code, with the learned potential PET-MAD choosing the steps, 2 runs (84 atoms): 359 to 489 s each on 16 vCPUs (AMD EPYC).", "rev-vdW-DF2 relaxation of a slab in our DFT code (72 atoms): 23 s on 16 vCPUs (AMD EPYC).", "rev-vdW-DF2 single point on a slab in our DFT code, with a search for lower electronic states, 3 runs (72 to 84 atoms): 21 to 203 s each on 16 vCPUs (AMD EPYC).", "r²SCAN+rVV10 single point on a slab in our DFT code, with a search for lower electronic states, 2 runs (72 to 84 atoms): 89 to 163 s each on 16 vCPUs (AMD EPYC).", "optB88-vdW single point on a slab in our DFT code, with a search for lower electronic states, 2 runs (72 to 84 atoms): 32 to 37 s each on 16 vCPUs (AMD EPYC).", "RPBE single point on a slab in our DFT code, with a search for lower electronic states, 2 runs (72 to 84 atoms): 26 to 81 s each on 16 vCPUs (AMD EPYC, Intel Xeon).", "searches for saddles and their ends with a learned potential, and not DFT (84 atoms): 30 s on one shared H100.", "rev-vdW-DF2 force constants of an adsorbate by finite differences in our DFT code, 2 runs (84 atoms): 400 to 418 s each on 16 vCPUs (AMD EPYC)."]}